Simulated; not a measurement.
{"formula": "SrTiO3", "space_group": "Pm-3m", "property": "a dopant's or impurity's charge states, levels and formation energy", "of": {"defect": "Ta on Sr's site"}, "series": ["Guests on Sr's site in SrTiO3 (Pm-3m)", "Ta on Sr's site in different crystals"], "results": {"r²SCAN": {"method": {"name": "r²SCAN supercell at one k-point, searched from several starting structures in PBEsol, corrected for its size, and set against HSE06's band edges, with the energies of the states that are stable or nearly so from a larger supercell of 130 atoms", "program": "VASP 6.6.1 for the supercells and the alignment of the band edges, and our DFT code for the host's permittivities, gap in HSE06 and competing phases, with our own scripts for the search, the relaxations and the size correction", "known_error": "As it's run here, against 33 measured levels of 4d and 5d metals on a site (21 in Si or Ge), this method was 0.18 eV off on average, or 14% of the gap (35% at worst), and mostly too high, where guessing mid-gap is 26% off. Any that it didn't find in the gap (5) count as at its edge. That passed our mark. The tests of the method as it's run here weren't blind: the calculation, and our rules for which values count, were refined after results on those cases had been seen, though nothing was fitted to them. Formation energies were checked only for 8 interstitial 3d metals in Si, and were 0.43 eV (16%) from measured ones on average, and mostly too low.", "formation_energies": "They are VASP's, all lowered by 0.16 eV, which is our DFT code's difference from it on single points at a charge of +3, each with its own elements. That is because VASP's PAW files here are lighter."}, "values": {"host_band_gap_in_HSE06_eV": 3.33, "stable_charges": [3, 2, 1, 0], "further_charges_may_be_stable": true, "transition_levels": [{"charges": "+3/+2", "rests_on": "a hydrogen-like model with r²SCAN's band mass", "above_valence_band_eV": 3.32, "below_conduction_band_eV": 0.01, "kind": "shallow donor"}, {"charges": "+2/+1", "rests_on": "a hydrogen-like model with r²SCAN's band mass", "above_valence_band_eV": 3.33, "below_conduction_band_eV": 0.0, "kind": "shallow donor"}, {"charges": "+1/0", "rests_on": "a hydrogen-like model with r²SCAN's band mass", "above_valence_band_eV": 3.33, "below_conduction_band_eV": 0.0, "kind": "shallow donor"}], "formation_energy_with_fermi_level_at_valence_band_top_eV": {"+3": -7.81, "+2": -4.49, "+1": -1.16, "0": 2.17}, "formation_energy_with_fermi_level_in_mid_gap_eV": -2.81, "growth_for_these_energies": {"favours_the_defect": "most", "chemical_potentials_from_elements_at_0_K_eV": {"Ta": -0.55, "Sr": -2.83}, "in_equilibrium_with": ["solid Sr₂Ti₁₃O₂₂ (structure by analogy)", "solid SrTi₁₁O₂₀ from the Materials Project", "solid Sr₃Ti₂TaO₉ (structure by analogy)"]}}, "bader_charges": {"method": "Bader's partition of r²SCAN's density in our DFT code, on VASP's structures and spins, in units of e. They are usually much smaller than formal charges.", "by_the_cell's_charge": {"+3": {"guest": 3.0, "atom_that_it_replaces": 1.63, "nearest_neighbours": [{"element": "O", "count": 6, "mean_charge": -1.3, "in_the_perfect_crystal": -1.32}]}}}, "second_code": {"method": "Our DFT code repeated the stable states in r²SCAN as single points on VASP's structures and spins, with its own PAW files and its own energies of the elements. It then searched each for a lower electronic state, with the spin free and the atoms held. The structures, the band edges, any change in a larger supercell and any hydrogen-like estimate are taken from the first calculation, so those aren't checked.", "formation_energy_from_the_elements_in_mid_gap": {"dft_eV": -0.53, "difference_as_percent": -44.1}, "search_by_charge": {"+3": "It found no state more than 0.05 eV lower."}}}, "HSE06": {"method": {"name": "HSE06 supercell at one k-point, with the atoms relaxed from where r²SCAN left them after a search in PBEsol, and corrected for its size, with r²SCAN's changes of energy in a larger supercell of 130 atoms", "program": "Our DFT code, after the semilocal runs in VASP 6.6.1, with our own scripts for the search, the relaxations and the size correction", "known_error": "As it's run here, against 33 measured levels of 4d and 5d metals on a site (21 in Si or Ge), this method was 0.12 eV off on average, or 10% of the gap (32% at worst), and mostly too high, where guessing mid-gap is 26% off. Any that it didn't find in the gap (6) count as at its edge. That passed our mark. The tests of the method as it's run here weren't blind: the calculation, and our rules for which values count, were refined after results on those cases had been seen, though nothing was fitted to them."}, "values": {"host_band_gap_eV": 3.33, "stable_charges": [3, 2, 1, 0], "further_charges_may_be_stable": true, "transition_levels": [{"charges": "+3/+2", "rests_on": "a hydrogen-like model with r²SCAN's band mass", "above_valence_band_eV": 3.33, "below_conduction_band_eV": 0.0, "kind": "shallow donor"}, {"charges": "+2/+1", "rests_on": "a hydrogen-like model with r²SCAN's band mass", "above_valence_band_eV": 3.33, "below_conduction_band_eV": 0.0, "kind": "shallow donor"}, {"charges": "+1/0", "rests_on": "a hydrogen-like model with r²SCAN's band mass", "above_valence_band_eV": 3.33, "below_conduction_band_eV": 0.0, "kind": "shallow donor"}]}}, "DD-RSH-CAM": {"method": {"name": "DD-RSH-CAM supercell at one k-point, with the atoms relaxed from where r²SCAN left them after a search in PBEsol, and corrected for its size, with r²SCAN's changes of energy in a larger supercell of 130 atoms", "program": "Our DFT code, after the semilocal runs in VASP 6.6.1, with our own scripts for the search, the relaxations and the size correction", "known_error": "As it's run here, against 31 measured levels of 4d and 5d metals on a site (21 in Si or Ge), this method was 0.17 eV off on average, or 13% of the gap (32% at worst), and mostly too high, where guessing mid-gap is 25% off. Any that it didn't find in the gap (6) count as at its edge. That passed our mark. It gave no value for 2 more. The tests of the method as it's run here weren't blind: the calculation, and our rules for which values count, were refined after results on those cases had been seen, though nothing was fitted to them."}, "values": {"host_band_gap_eV": 4.27, "stable_charges": null, "transition_levels": [{"charges": "+3/+2", "above_valence_band_eV": 3.8, "below_conduction_band_eV": 0.47}, {"charges": "+2/+1", "above_valence_band_eV": null, "below_conduction_band_eV": null}, {"charges": "+1/0", "above_valence_band_eV": null, "below_conduction_band_eV": null}], "capture_of_a_carrier": {"charge_before": 2, "captures": "hole", "zero_phonon_line_eV": 3.8, "relaxation_energy_eV": 1.12, "mean_phonon_energy_meV": null, "huang_rhys_factor": null, "classical_barrier_to_nonradiative_capture_eV": null, "emission_peak_if_radiative_eV": 2.68, "emission_width_at_300_K_eV": null}}}}, "formation_energy_from_the_elements_in_mid_gap": {"about": "The guest comes from its element at 0 K, and any atom that it replaces returns to its own, so no compound limits their chemical potentials. The Fermi level is in the middle of HSE06's gap, and each method has its own lowest charge there. The elements have r²SCAN's structures and magnetic orders in each method, but for weak moments and moves worth under 0.05 eV, and any change that r²SCAN found in a larger supercell is added in each. Unless it's noted otherwise, the r²SCAN and rev-vdW-DF2 values are VASP's, shifted by our DFT code's difference from it on single points in r²SCAN. The HSE06 value comes from the same code and supercells as its levels, with no dispersion forces. The rev-vdW-DF2 value comes from single points in VASP on r²SCAN's structures and spins, at each charge within 0.5 eV of the lowest in r²SCAN. HSE06's and rev-vdW-DF2's formation energies haven't been checked against measurements. HSE06's value rests on elemental Ta, and a hybrid is poorly suited to a metal with partly filled d bands.", "r²SCAN": {"program": "VASP, shifted towards our DFT code", "charge": 3, "energy_eV": -0.53}, "HSE06": {"program": "our DFT code", "charge": 3, "energy_eV": -0.78, "by_charge_with_fermi_level_at_valence_band_top_eV": {"+3": -5.78}}, "rev-vdW-DF2": {"program": "VASP, shifted towards our DFT code", "charge": 3, "energy_eV": -0.34}, "agreement": {"on_the_sign": "they agree", "spread_eV": 0.44, "spread_as_percent_of_the_mean_size": 80}}, "explaining_quantities": {"about": "These are for the first supercell, and the charges that came out stable, except those whose energy is only an estimate. Each functional relaxes from the last one's structure, and stops once it's predicted to gain under 8 meV more (16 in r²SCAN, after its first step), so distances may be a few hundredths of an Å off its own minimum, or still the last one's. One k-point can split bonds that should be equal, by as much as 6% for a soft centre in a narrow gap, and so a splitting of that size doesn't show a real distortion. A guest's move off its site may be false too. Orbitals are Kohn–Sham ones at the supercell's one k-point, which misses the band edges, and count from that functional's own valence-band top with no correction for the cell's charge, so they aren't transition levels. The nearest atoms needn't all be bonded.", "host_band_edges_on_r²SCAN's_structure_with_the_mean_potentials_aligned": {"r²SCAN": {"valence_band_top_eV": 0.0, "conduction_band_bottom_eV": 2.24}, "HSE06": {"valence_band_top_eV": -0.7, "conduction_band_bottom_eV": 2.63}}, "r²SCAN": {"moments_and_shares": "within VASP's atomic spheres", "nearest_atoms_of_the_replaced_atom_Å": {"O": [2.76, 2.76, 2.76, 2.76, 2.76, 2.76, 2.76, 2.76, 2.76, 2.76, 2.76, 2.76]}, "by_charge": {"+3": {"no_atom_moved_in_this_functional": true, "nearest_atoms_Å": {"O": [1.98, 2.0, 2.0, 2.09, 2.1, 2.11, 3.14, 3.17, 3.19], "Ti": [2.93, 3.27, 3.27]}, "guest_off_its_site_Å": 0.62, "largest_move_of_a_host_atom_Å": 0.88, "the_cell's_moment_μB": 0, "highest_filled_orbital": {"eV": -0.42, "percent_on_the_guest": 0}, "lowest_empty_orbital": {"eV": 2.63, "percent_on_the_guest": 1}}}}, "HSE06": {"moments_and_shares": "Hirshfeld's and Voronoi's, in our DFT code", "nearest_atoms_of_the_replaced_atom_Å": {"O": [2.76, 2.76, 2.76, 2.76, 2.76, 2.76, 2.76, 2.76, 2.76, 2.76, 2.76, 2.76]}, "by_charge": {"+3": {"nearest_atoms_Å": {"O": [1.96, 1.99, 2.0, 2.08, 2.08, 2.11, 3.13, 3.17, 3.19], "Ti": [2.94, 3.28, 3.28]}, "guest_off_its_site_Å": 0.61, "largest_move_of_a_host_atom_Å": 0.9, "the_cell's_moment_μB": 0, "highest_filled_orbital": {"eV": -0.45, "percent_on_the_guest": 0}, "lowest_empty_orbital": {"eV": 3.88, "percent_on_the_guest": 1}}}}, "DD-RSH-CAM": {"moments_and_shares": "Hirshfeld's and Voronoi's, in our DFT code", "nearest_atoms_of_the_replaced_atom_Å": {"O": [2.76, 2.76, 2.76, 2.76, 2.76, 2.76, 2.76, 2.76, 2.76, 2.76, 2.76, 2.76]}, "by_charge": {"+3": {"is_settled": false, "nearest_atoms_Å": {"O": [1.97, 2.0, 2.0, 2.07, 2.07, 2.1, 3.13, 3.17, 3.19], "Ti": [2.93, 3.28, 3.28]}, "guest_off_its_site_Å": 0.63, "largest_move_of_a_host_atom_Å": 0.9, "the_cell's_moment_μB": 0, "highest_filled_orbital": {"eV": -0.43, "percent_on_the_guest": 0}, "lowest_empty_orbital": {"eV": 4.83, "percent_on_the_guest": 1}}, "+2": {"is_settled": false, "nearest_atoms_Å": {"O": [1.89, 2.0, 2.01, 2.07, 2.07, 2.09, 3.35], "Ti": [2.91, 2.91, 3.28, 3.28], "Sr": [3.3]}, "guest_off_its_site_Å": 0.98, "largest_move_of_a_host_atom_Å": 0.71, "the_cell's_moment_μB": 1, "moment_on_the_guest_μB": 0.01, "highest_filled_orbital": {"eV": 2.08, "percent_on_the_guest": 0}, "lowest_empty_orbital": {"eV": 4.9, "percent_on_the_guest": 7}}}}}, "structure": {"host": {"relaxed_in": "r²SCAN", "relaxed_by": "our DFT code", "cell": {"a": 3.907}, "sites": [["Sr", "1a", 0, 0, 0], ["Ti", "1b", 0.5, 0.5, 0.5], ["O", "3c", 0, 0.5, 0.5]], "starting_structure": "a measured one from the Crystallography Open Database"}, "defect_in_r²SCAN": {"supercell_vectors_Å": [[3.907, 7.813, 3.907], [3.907, 3.907, -7.813], [-3.907, 7.813, -3.907]], "the_16_nearest_atoms_from_the_guest_by_charge_Å": {"+3": [["O", -1.67, -0.99, -0.39], ["O", 0.99, 0.38, -1.7], ["O", -0.41, 1.69, 1.01], ["O", 1.65, 0.32, 1.24], ["O", 1.25, -1.65, -0.33], ["O", -0.33, -1.24, 1.68], ["Ti", 1.71, -1.69, 1.69], ["O", 1.72, 2.6, -0.37], ["O", -0.4, -1.79, -2.59], ["O", -2.63, 0.38, 1.75], ["Ti", 1.55, -1.64, -2.37], ["Ti", -2.32, -1.6, 1.67], ["Ti", 1.66, 2.36, 1.58], ["O", -0.42, 2.52, -2.31], ["O", -2.58, 2.27, -0.42], ["O", -2.31, 0.38, -2.58]]}}}, "notes": {"on all the methods": ["The perfect crystal gains by a distortion that a defect or a carrier set off in another calculation, so it is probably unstable at 0 K. These numbers count from the undistorted form, and a state whose cell has taken up that distortion comes out too low.", "Charges from +3 to +1 were calculated, in a supercell of 60 atoms whose images lie 9.6 Å apart. There, at one mean-value k-point, away from Γ, VASP relaxed 23 defect structures with PBEsol, and then, with r²SCAN, the best at each charge that the defect held. A relaxation stops, often at its first step in the second functional, once it is predicted to gain under 4 meV more in the first or 8 meV in the second (16 after its first step), and that gain is counted. One that runs out of steps may have up to 50 meV left. The size correction (after Kumagai and Oba) uses a static permittivity taken as over 200. In our DFT code's perturbation theory with r²SCAN a polar vibration is imaginary, at 91i cm⁻¹, so the crystal has no static permittivity of its own, and that vibration is taken as real and very soft. Of the structures in PBEsol, 12 began from random distortions, at a charge of +3. Where PBEsol left other forms near the best there, the lowest few were relaxed in r²SCAN too. That stage, with its finds carried to nearby charges, lowered the first supercell's own state by 0.23 eV at +3.", "Only the nearest neighbours are listed, so longer bonds may be left out.", "Every value leaves out spin–orbit coupling, which in r²SCAN narrows the host's gap by 0.02 eV (1%). It is strong in the 5d shell of Ta, so any level or spin that involves that shell is less sure.", "The host was relaxed with its symmetry kept. On a coarser k-mesh that both codes took, VASP's gap with the supercell's PAW files differs from our DFT code's in HSE06 by −0.077 eV (−2.3%), and in DD-RSH-CAM by −0.089 eV (−2.1%). The conduction-band bottom is set by our DFT code's gap, so depths below it from VASP's cells would change by as much against VASP's own.", "DD-RSH-CAM's share of exact exchange comes from the electronic permittivity in r²SCAN, and wasn't made self-consistent. Fitted to the screening in the random-phase approximation on r²SCAN's bands, its inverse range is 1.43 Å⁻¹.", "The search can still miss a lower structure. In 91 settled defects of a random sample, twelve further random starting structures at each charge that they held lowered the least energy at some Fermi level by over 0.1 eV in 11, in r²SCAN's first supercell. The median of those falls was 0.4 eV (17% of the gap), and the largest 1.9 eV. Counting unstable charges too, 27 of 424 states fell by over 0.1 eV. This record's values include no such further random structures.", "At a charge of +3, the stage with random starts replaced the search's earlier state, for a gain of under 0.5 eV. That earlier state didn't go on to any larger supercell or hybrid, where it could be the lower. ", "To scale any error here, 0.1 eV is 3% of this crystal's gap in HSE06. The tests and other runs of ours that the methods' notes cite mostly used earlier builds of the programs."], "on r²SCAN": ["Aligned by the mean electrostatic potential, HSE06's valence-band top lies 0.70 eV below r²SCAN's, and its conduction-band bottom 0.39 eV above r²SCAN's, whose gap is 2.24 eV with the supercell's settings. Unless it is said below, a deep level stays put while those edges move, so its depth changes by that edge's shift.", "With r²SCAN, VASP also relaxed the states that are stable or nearly so in a larger supercell, of 130 atoms whose images lie 12.4 Å apart, and corrected them likewise. That changed their energies by −0.17 eV at +3. The results include those changes, while the structures are the first cell's. Any other charge takes the change of the nearest one that was repeated. Counting from the valence-band top, the first cell alone gave (+3/+2) shallow, under 0.01 eV from the conduction-band bottom by a hydrogen-like model; (+2/+1) shallow, under 0.01 eV from the conduction-band bottom by a hydrogen-like model; (+1/0) shallow, under 0.01 eV from the conduction-band bottom by a hydrogen-like model. A still larger cell might move the formation energy by up to as much again, either way.", "The level (+3/+2) is shallow: no deeper state of its electron was found by a search that began in PBEsol, and a hydrogen-like model with a calculated band mass of 0.89 free-electron masses binds it by under 0.01 eV. The level (+2/+1) is shallow: no deeper state of its electron was found by a search that began in PBEsol, and a hydrogen-like model with a calculated band mass of 0.89 free-electron masses binds it by under 0.01 eV. The level (+1/0) is shallow: no supercell had that charge, and a hydrogen-like model with a calculated band mass of 0.89 free-electron masses binds it by under 0.01 eV.", "At a charge of +3, it has 6 O at 1.98 to 2.11 Å, where Sr had 12 O at 2.76 Å (of which 6 O are now 3.14 to 3.48 Å away), and lies 0.6 Å off the site, and 3 O atoms have moved 0.8 to 0.9 Å towards the defect's site.", "Where Ta has a partly filled d or f shell, its levels are less sure, since r²SCAN misplaces such a shell. No run was made at a charge of 0, so a deeper state there isn't ruled out. No run was made at a negative charge, since the search stops where PBEsol shows no level of the defect's own for more electrons, so such a state isn't ruled out.", "O₂ is taken as no richer than at 1000 K and 1 bar, and all else is at 0 K. With the Fermi level less than 2.60 eV above the valence-band top its energy is below zero, so it would form until it had pushed the Fermi level back.", "In such a compound of Ti, HSE06's gap may be too wide as well as too narrow, and the levels' depths err with it. The edges' error also passes into the formation energies of charged states, and of those with a shallow or localised carrier.", "The chemical potentials rest on energies at 0 K in r²SCAN, by our DFT code, of the elements, the host and any competing phases, each relaxed within its symmetry and searched for lower magnetic states in small cells. Those phases were picked from lists of known and predicted crystals by earlier calculations and learned potentials' estimates, so one may have been missed. Unmeasured cells that seem to be only the host with a little of the guest weren't counted.", "The potentials depend on a compound of which our lists have no measured structure. If it isn't really so stable, the defect would usually cost less."], "on HSE06": ["Our DFT code then relaxed the perfect cell and two of the defect's structures in HSE06, on the same lattice. The perfect cell's atoms hardly moved. The valence-band top is the perfect cell's highest level, moved by HSE06's step from its k-point to the true top, and the gap of 3.3 eV is HSE06's by our DFT code.", "At each structure's end our DFT code searched for a lower electronic state, with the net spin free. The atoms were held in that search, so it can miss a state that is lower only once they have moved. For the states that count it found none more than 0.03 eV lower.", "With r²SCAN, VASP also relaxed the states that are stable or nearly so in a larger supercell, of 130 atoms whose images lie 12.4 Å apart, and corrected them likewise. That changed their energies by −0.17 eV at +3. HSE06 wasn't run in that cell, and its energies at those charges are given the same changes. Any other charge takes the change of the nearest one that was repeated.", "As the Fermi level rises through the gap, the defect's charge goes from +3 to +2, then +1, then 0. (+3/+2) is shallow: no deeper state of its electron was found, and a hydrogen-like model with a calculated band mass of 0.89 free-electron masses binds it by under 0.01 eV. (+2/+1) is shallow: no deeper state of its electron was found, and a hydrogen-like model with a calculated band mass of 0.89 free-electron masses binds it by under 0.01 eV. (+1/0) is shallow: no supercell had that charge, and a hydrogen-like model with a calculated band mass of 0.89 free-electron masses binds it by under 0.01 eV. No negative state was found to be stable in the gap.", "Counting from the valence-band top, the study from r²SCAN's energies, in the same gap, has (+3/+2) shallow, under 0.01 eV from the conduction-band bottom by a hydrogen-like model; (+2/+1) shallow, under 0.01 eV from the conduction-band bottom by a hydrogen-like model; (+1/0) shallow, under 0.01 eV from the conduction-band bottom by a hydrogen-like model.", "At a charge of +3, it has 6 O at 1.96 to 2.11 Å, where Sr had 12 O at 2.76 Å (of which 6 O are now 3.13 to 3.48 Å away), and lies 0.6 Å off the site, and 3 O atoms have moved 0.9 Å towards the defect's site.", "The defect's own relaxation in HSE06 gained 0.10 eV at +3 and 0.25 eV at +2.", "Where Ta has a partly filled d or f shell, its levels are less sure, since its starting structures and spins come from semilocal functionals, and a hybrid too can misplace such a shell. No run was made at a charge of 0, so a deeper state there isn't ruled out. No run was made at a negative charge, since the search stops where PBEsol shows no level of the defect's own for more electrons, so such a state isn't ruled out.", "A shallow level's depth isn't the hybrid's own, since the model takes the mass and permittivity that the study in r²SCAN used. In such a compound of Ti, HSE06's gap may be too wide as well as too narrow, and the levels' depths err with it."], "on DD-RSH-CAM": ["Our DFT code then relaxed the perfect cell and two of the defect's structures in DD-RSH-CAM, on the same lattice. The perfect cell's atoms hardly moved. The valence-band top is the perfect cell's highest level, moved by DD-RSH-CAM's step from its k-point to the true top, and the gap of 4.3 eV is DD-RSH-CAM's by our DFT code. DD-RSH-CAM's share of exact exchange falls from 100% at short range to 18% at long range, which is the inverse of the crystal's electronic permittivity, and is half way between at 0.3 Å. Where a band edge is made of d levels whose shell isn't full, DD-RSH-CAM's gap can be far too wide: by 1 to 3 eV in the monoxides from MnO to NiO (Liu et al., 2020, J. Phys.: Condens. Matter 32, 015502). In our tests it is 0.7 eV too wide in TiO₂, whose shell is empty, and in LiCoO₂, whose cobalt has no moment, it is 6.5 eV where HSE06 gives 4.2.", "At each structure's end our DFT code searched for a lower electronic state, with the net spin free. The atoms were held in that search, so it can miss a state that is lower only once they have moved. For the states that count it found none more than 0.03 eV lower.", "With r²SCAN, VASP also relaxed the states that are stable or nearly so in a larger supercell, of 130 atoms whose images lie 12.4 Å apart, and corrected them likewise. That changed their energies by −0.17 eV at +3. DD-RSH-CAM wasn't run in that cell, and its energies at those charges are given the same changes. Any other charge takes the change of the nearest one that was repeated.", "As the Fermi level rises through the gap, the defect's charge seems to go from +3 to +2, then +1, then 0. (+3/+2) lies 3.80 eV above the valence-band top and 0.47 eV below the conduction-band bottom. (+2/+1) isn't settled: at a charge of +1, a further electron may well be held like the one before it, but this method can't show by how much. (+1/0) isn't settled: at a charge of +1, a further electron may well be held like the one before it, but this method can't show by how much. It isn't known whether the defect can turn negative.", "Counting from the valence-band top, the study from r²SCAN's energies, in HSE06's gap of 3.3 eV, has (+3/+2) shallow, under 0.01 eV from the conduction-band bottom by a hydrogen-like model; (+2/+1) shallow, under 0.01 eV from the conduction-band bottom by a hydrogen-like model; (+1/0) shallow, under 0.01 eV from the conduction-band bottom by a hydrogen-like model.", "At a charge of +3, it has 6 O at 1.97 to 2.10 Å, where Sr had 12 O at 2.76 Å (of which 6 O are now 3.13 to 3.48 Å away), and lies 0.6 Å off the site, and 3 O atoms have moved 0.8 to 0.9 Å towards the defect's site. At a charge of +2, with one unpaired electron and 83% of the atoms' spin on one Ti, it has 6 O at 1.89 to 2.09 Å, where Sr had 12 O at 2.76 Å (of which 6 O are now 3.35 to 3.70 Å away), and lies 1.0 Å off the site, and 3 O atoms have moved 0.6 to 0.7 Å towards the defect's site.", "The defect's own relaxation in DD-RSH-CAM gained 0.14 eV at +3 and 0.71 eV at +2.", "At a charge of +2 the defect can capture a hole from the valence-band top, which frees 3.80 eV. The atoms then move, by 10.9 amu^½ Å in mass-weighted distance, and give 1.12 eV to phonons, so the emission peaks at 2.68 eV. Of that relaxation, 0.56 eV is the correction for the cell's size, mostly for the ions' polarisation beyond it. The motion and its forces are only those within the cell. Any error in DD-RSH-CAM's gap passes into these energies. So this capture's relaxation probably includes a step from one well to another, which one pair of parabolas doesn't describe, and no phonon energy, Huang–Rhys factor, barrier or width is given. The two charges' structures weren't found in matching places and orientations, and copies that are alike in the crystal can differ in energy in this supercell at its one k-point. So the final state was relaxed again from its copy nearest the initial structure, and ended 0.09 eV higher. The relaxation above is to the state as first found, and is unsure by at least that difference, which is 8% of it. This isn't the light of a transition within Ta's own d or f shells, which wasn't calculated. This hybrid's light, as it's calculated here, wasn't checked against measurement.", "Where Ta has a partly filled d or f shell, its levels are less sure, since its starting structures and spins come from semilocal functionals, and a hybrid too can misplace such a shell."]}, "run_times": ["HSE06 single point, with a search for lower states, in our DFT code (60 atoms): 207 s on 8 vCPUs (AMD EPYC).", "HSE06 relaxation, with a search for lower states, in our DFT code, 3 runs (60 atoms): 83 to 1,840 s each on 8 vCPUs (AMD EPYC, Intel Xeon).", "HSE06 band edges of the host in our DFT code (5 atoms): 6 s on 16 vCPUs (AMD EPYC).", "DD-RSH-CAM single point, with a search for lower states, in our DFT code, 2 runs (60 atoms): 386 to 393 s each on 8 vCPUs (AMD EPYC, Intel Xeon).", "DD-RSH-CAM relaxation, with a search for lower states, in our DFT code, 4 runs (60 atoms): 120 to 3,034 s each on 8 vCPUs (AMD EPYC, Intel Xeon).", "DD-RSH-CAM band edges of the host in our DFT code (5 atoms): 7 s on 16 vCPUs (AMD EPYC).", "HSE06 single point of a reference in our DFT code, 2 runs (1 atoms): 17 to 27 s each on 8 vCPUs (AMD EPYC).", "r²SCAN single point, with a search for lower states, in our DFT code, 2 runs (60 atoms): 43 to 52 s each on 8 vCPUs (AMD EPYC, Intel Xeon).", "r²SCAN single point of a reference in our DFT code, 2 runs (1 atoms): 3 to 4 s each on 8 vCPUs (AMD EPYC)."]}